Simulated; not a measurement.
{"formula": "In5Ga2Sn2", "space_group": "C2/m", "property": "electric field gradients and quadrupole couplings", "method": {"name": "r²SCAN", "program": "dft", "known_error": "In our tests on 74 crystals, 83 quadrupole couplings of various elements lay typically 10% from the measured ones, and within 25% four times in five, though small ones can be far off."}, "notes": ["The gradients are for atoms at rest. Vzz is the tensor's principal value of largest size. A coupling is the size of eQVzz/h, for the isotope's tabulated quadrupole moment Q (Stone, IAEA, INDC(NDS)-0833, 2021). A site's number counts its element's sites in the structure's order.", "Spin–orbit coupling is left out, which can move the gradients at and beside In and Sn. In our tests it moved some heavy elements' by next to nothing, and Bi's in Bi₂Se₃ by over half.", "The remaining notes are on the crystal's structure and ground state.", "r²SCAN puts grey tin, the reference for Sn, about 0.1 eV per atom too far below white tin, the metal (against the real difference in Mehl et al., arXiv:2010.07168). So a metal's formation energy can be about 0.1 eV too high for each Sn atom, as our fit to measured intermetallics also finds, with a wide scatter. That changes its energy above the hull only where elemental Sn is a competing phase."], "caution": "Some of these results are doubtful; see the notes after them.", "structure": {"cell": {"a": 13.598, "b": 4.523, "c": 7.7, "beta": 97.04}, "sites": [["In", "2a", 0, 0, 0], ["In", "4i", 0.148, 0, 0.5494], ["In", "4i", 0.3315, 0, 0.9207], ["Ga", "4i", 0.2468, 0, 0.2571], ["Sn", "4i", 0.466, 0, 0.291]], "relaxed_in": "r²SCAN", "starting_structure": "a calculated one from the Alexandria database"}, "values": {"sites": {"In1": {"Vzz_1e21_V_per_m2": -5.68, "asymmetry": 0.56, "isotope": "115In", "quadrupole_coupling_size_MHz": 106, "highest_NQR_line_MHz": 17.2}, "In2": {"Vzz_1e21_V_per_m2": 11.4, "asymmetry": 0.63, "isotope": "115In", "quadrupole_coupling_size_MHz": 213, "highest_NQR_line_MHz": 34.3}, "In3": {"Vzz_1e21_V_per_m2": 8.87, "asymmetry": 0.33, "isotope": "115In", "quadrupole_coupling_size_MHz": 166, "highest_NQR_line_MHz": 27.4}, "Ga": {"Vzz_1e21_V_per_m2": 3.45, "asymmetry": 0.11, "Vzz_axis": "at 76° to its shortest bond (to In)", "isotope": "69Ga", "quadrupole_coupling_size_MHz": 14.3, "highest_NQR_line_MHz": 7.15}, "Sn": {"Vzz_1e21_V_per_m2": 3.57, "asymmetry": 0.24}}}, "ground_state": {"method": "r²SCAN", "program": "dft", "energy_above_hull_meV_per_atom": 60, "magnetic_order": "none"}, "notes_on_the_results": {"notes": ["By Löwdin's projections, Ga's p orbital along the axis of Vzz holds 0.65 electrons, and the two across it 0.75 each on average. These counts move charge from anions to cations, so they compare only between sites with like neighbours, and to about 0.03 electron. In our tests an imbalance of under 0.2 electron followed the gradient poorly.", "At In1, In2, In3 and Sn, a coarser mesh of k-points may change the gradient by up to a quarter, or by 0.04 × 10²¹ V/m² where it is small."]}, "run_times": {"this_property": ["r²SCAN single point with electric field gradients, 2 runs (9 atoms): 38 s (784 k-points) and 41 s (1,728 k-points) on 16 vCPUs (Intel Xeon).", "r²SCAN single point (9 atoms, 432 k-points): 21 s on 16 vCPUs (Intel Xeon).", "Together these used 27 vCPU-minutes."]}}